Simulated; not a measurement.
{"formula": "PbEr2S4", "space_group": "Pnma", "property": "dielectric response", "method": {"name": "r²SCAN perturbation theory, at 0 K", "program": "our DFT code", "known_error": "In our tests of r²SCAN on salts of Pb or Bi, without spin–orbit coupling, no electronic permittivity under 10 was compared with a measurement, but no tested crystal had 4f in the core."}, "notes": ["The indices and the reflectance, at normal incidence, hold well below the gap and above the vibrations, and the polarisability is by Clausius and Mossotti's relation. A single permittivity is a mean over directions, and the single index and the reflectance follow from the mean electronic permittivity. The principal indices are listed lowest first, and the birefringence is their spread.", "Tensors have x along a and y in the plane of a and b, and a Born tensor is that of the atom at its site's listed position, with a row for each direction of the field. An element's sites are numbered in the structure's order.", "The listed frequencies are harmonic, at Γ and transverse, with each degenerate set given once. Stability away from Γ wasn't calculated.", "The remaining notes are on the crystal's structure and ground state.", "Er is calculated as trivalent, with its 4f electrons held in the core, so their moment and levels are left out. Its PAW file is pslibrary's, regenerated with an added f projector that was set by agreement with VASP.", "The gap in r²SCAN is usually too narrow, but the 4f levels that are left out, above all Pr's and Tb's, can really lie inside a wide gap, and make the real one narrower still.", "With spin–orbit coupling a gap in r²SCAN is usually too narrow, so it needn't be nearer the real one than the gap without.", "The ground state's values with spin–orbit coupling are our DFT code's without it, plus the changes that VASP finds in r²SCAN, since our DFT code can't add it with our PAW files that hold 4f electrons in the core."], "caution": "Some of these results are doubtful; see the notes after them.", "structure": {"cell": {"a": 11.982, "b": 3.939, "c": 14.298}, "sites": [["Pb", "4c", 0.2251, 0.25, 0.163], ["Er", "4c", 0.0607, 0.25, 0.3907], ["Er", "4c", 0.0835, 0.25, 0.8994], ["S", "4c", 0.0878, 0.25, 0.5766], ["S", "4c", 0.2942, 0.25, 0.8306], ["S", "4c", 0.3734, 0.25, 0.527], ["S", "4c", 0.4827, 0.25, 0.2876]], "relaxed_in": "r²SCAN", "starting_structure": "a calculated one from the Materials Project"}, "values": {"static_permittivity": null, "electronic_permittivity": 7.09, "ionic_permittivity": null, "refractive_index": 2.66, "principal_refractive_indices": [2.651, 2.654, 2.682], "birefringence": 0.032, "reflectance_below_the_gap": 0.206, "electronic_polarisability_Å3_per_formula_unit": 27.0, "static_permittivity_tensor": null, "electronic_permittivity_tensor": [[7.05, 0, 0], [0, 7.19, 0], [0, 0, 7.03]], "born_charges_e": [{"site": "Pb", "mean": 3.96, "tensor": [[4.32, 0, 0.05], [0, 3.9, 0], [0.02, 0, 3.68]]}, {"site": "Er1", "mean": 4.04, "tensor": [[3.39, 0, -0.26], [0, 4.21, 0], [-0.51, 0, 4.53]]}, {"site": "Er2", "mean": 3.88, "tensor": [[3.63, 0, -0.03], [0, 4.29, 0], [-0.39, 0, 3.71]]}, {"site": "S1", "mean": -2.99, "tensor": [[-3.03, 0, -0.51], [0, -3.15, 0], [-0.05, 0, -2.78]]}, {"site": "S2", "mean": -2.99, "tensor": [[-3.03, 0, -0.02], [0, -3.23, 0], [-0.06, 0, -2.72]]}, {"site": "S3", "mean": -3.0, "tensor": [[-2.36, 0, 0.49], [0, -3.45, 0], [0.44, 0, -3.2]]}, {"site": "S4", "mean": -2.9, "tensor": [[-2.91, 0, 0.36], [0, -2.56, 0], [0.27, 0, -3.23]]}], "infrared_active_frequencies_cm-1": [16, 33, 37, 40, 53, 53, 57, 75, 90, 94, 111, 116, 138, 145, 161, 162, 167, 197, 198, 201, 209, 218, 231, 237, 243, 259, 274, 274, 297, 300, 331, 332], "permittivity_that_each_adds": null, "other_optical_frequencies_cm-1": [15, 15, 17, 33, 40, 43, 48, 49, 51, 57, 60, 64, 69, 70, 84, 93, 103, 109, 116, 130, 130, 137, 141, 175, 180, 181, 182, 192, 201, 206, 216, 217, 218, 222, 222, 223, 228, 228, 234, 235, 236, 252, 253, 253, 278, 282, 301, 337, 338], "highest_polar_longitudinal_frequency_cm-1": 342}, "ground_state": {"method": "r²SCAN", "program": "our DFT code", "energy_above_hull_meV_per_atom": 0, "magnetic_order_without_4f_moments": "none"}, "notes_on_the_results": {"notes": ["The static permittivity is too unsure to count as a result. A polar vibration, at 16 cm⁻¹, is too near zero to tell whether the crystal would distort, since for such a vibration a real frequency under 20 cm⁻¹ can't be told from an imaginary one. As calculated, the static permittivity would be 61.9 along a, 131 along b and 27.0 along c, with a mean of 73.3. The polar vibrations' mean frequency, weighted by what each adds and taken over inverse squares, is only roughly 21 cm⁻¹.", "The lowest optical vibration's kinetic energy is 100% Pb, and the highest one's 95% S.", "The structure's symmetry forbids piezoelectricity.", "The remaining notes are on the crystal's structure and ground state.", "The ground state's band edges weren't searched for again with spin–orbit coupling, so its gap with that may be too wide."]}, "run_times": {"this_property": ["Our DFT code, r²SCAN DFPT Γ-point phonons, permittivity and Born charges with their ground state (28 atoms, 24 k-points, 160-point k-mesh for the field's response in a reduced basis): 32 min on 16 vCPUs (Intel Xeon).", "Our DFT code, r²SCAN DFPT Γ-point phonons with their ground state (28 atoms, 108 k-points): 82 min on 16 vCPUs (Intel Xeon).", "Together these used 30 vCPU-hours."]}}